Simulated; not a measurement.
{"formula": "Ba2SmInTe5", "space_group": "Cmc2_1", "property": "relaxed structure and ground state", "method": {"name": "LAK", "program": "VASP 6.6.1", "in_general": "The crystal is relaxed with density functional theory in VASP, a plane-wave PAW code, using LAK, a meta-GGA functional, with spin. DFT starts from a learned potential's guess (PET-MAD or PET-OMat) where that lies near the starting structure, and from the starting structure too where the guess goes far. A few collinear magnetic orders are tried wherever a moment survives, and the relaxation keeps the starting symmetry unless such an order lowers it. All this is at 0 K, for perfectly ordered crystals, without zero-point energy, spin–orbit coupling, a Hubbard U or long-range dispersion forces. VASP gives the energies, forces and stresses, and our own optimiser moves the atoms and the cell, with the stress corrected for the finite cutoff.", "caveats": ["Sm's empty 4f level may really lie below the conduction band, and narrow the gap.", "Holding 4f in the core can leave false steps in formation energy against La and Lu, which keep it in the valence. We haven't measured them in LAK. A frozen 4f shell overstates the lanthanides' contraction. In our r²SCAN tests against measured cells, insulators' volumes were typically 2% too large with Pr or Nd and 1 to 2% too small with Dy to Tm, against 0.5% too large with Y, La or Lu.", "Spin–orbit coupling, which is left out, may narrow this gap. In our tests on 257 tellurides, pooled over methods from PBE and r²SCAN to hybrids and G₀W₀, it took 0.2 eV off the gap in the median, and up to 0.6.", "Our PAW files hold the 4f electrons of Sm in the core, as those of a trivalent ion, so its 4f moments and levels are left out unless a method treats that shell by name."]}, "notes": ["Sm is calculated as trivalent, with its 4f electrons held in the core, so their moment and levels are left out.", "Holding 4f in the core can leave false steps in formation energy against La and Lu, which keep it in the valence. We haven't measured them in LAK. A frozen 4f shell overstates the lanthanides' contraction. In our r²SCAN tests against measured cells, insulators' volumes were typically 2% too large with Pr or Nd and 1 to 2% too small with Dy to Tm, against 0.5% too large with Y, La or Lu. Sm's empty 4f level may really lie below the conduction band, and narrow the gap."], "values": {"volume_Å3_per_atom": 39.69, "density_g_per_cm3": 5.47, "formation_energy_eV_per_atom": -1.484, "band_gap_eV": 1.2, "least_direct_gap_eV": 1.2, "magnetic_order_without_4f_moments": "none"}, "structure": {"cell": {"a": 4.662, "b": 21.032, "c": 14.574}, "sites": [["Ba", "4a", 0, 0.1178, 0], ["Ba", "4a", 0, 0.129, 0.365], ["Sm", "4a", 0, 0.21, 0.6605], ["In", "4a", 0, 0.4418, 0.2438], ["Te", "4a", 0, 0.0499, 0.6285], ["Te", "4a", 0, 0.2901, 0.0147], ["Te", "4a", 0, 0.3118, 0.3145], ["Te", "4a", 0, 0.3559, 0.6795], ["Te", "4a", 0, 0.4972, 0.9131]], "relaxed_in": "LAK", "starting_structure": "a measured one from the Crystallography Open Database", "before_relaxation": {"space_group": "Cmc2_1", "cell": {"a": 4.535, "b": 20.151, "c": 14.086}, "sites": [["Ba", "4a", 0, 0.1184, 0], ["Ba", "4a", 0, 0.1293, 0.3657], ["Sm", "4a", 0, 0.2089, 0.6646], ["In", "4a", 0, 0.444, 0.2475], ["Te", "4a", 0, 0.0476, 0.631], ["Te", "4a", 0, 0.2924, 0.0178], ["Te", "4a", 0, 0.3107, 0.3205], ["Te", "4a", 0, 0.3584, 0.6809], ["Te", "4a", 0, 0.496, 0.9199]]}}, "measured": ["Measured at 153 K: a = 4.535 Å, b = 20.151 Å and c = 14.086 Å (Yin et al., Inorganic Chemistry, 2012; COD 4330902). The relaxed volume is 11.0% larger. In the measured cell, the relaxed fractional coordinates put every atom within 0.06 Å of its measured place."], "notes_on_the_results": {"notes": ["Relaxed Ba₂SmInTe₅: space group Cmc2_1, 18 atoms in the primitive cell, 39.69 Å³ per atom, 5.47 g/cm³", "Neighbours: Ba1 and Ba2 have 8 Te at 3.55 to 4.19 Å. Sm has 6 Te at 3.08 to 3.40 Å [SmTe₆ octahedron, uneven bonds, angles 85 to 95°]. In has 4 Te (1 at 2.78, 2 at 2.88 and 1 at 2.92 Å) [InTe₄, with angles of 97, 105, 108 and 119°]. Te1 has 2 In at 2.88 Å (108° apart), 1 Sm at 3.40 Å and 2 Ba at 3.99 and 4.19 Å. Te2 has 2 Sm at 3.15 Å (95° apart) and 3 Ba (2 at 3.62 and 1 at 3.63 Å). Te3 has 1 In at 2.92 Å, 2 Sm at 3.27 Å and 3 Ba (2 at 3.86 and 1 at 3.91 Å). Te4 has 1 Sm at 3.08 Å and 4 Ba (2 at 3.55 and 2 at 3.58 Å). Te5 has 1 In at 2.78 Å and 4 Ba (2 at 3.60 and 2 at 3.67 Å).", "Formation energy: −1.484 eV per atom, from bcc Ba (space group Im-3m), rhombohedral Sm (space group R-3m, with weak antiferromagnetic 5d moments in LAK), tetragonal In (space group I4/mmm) and trigonal Te (space group P3_121).", "Magnetism: no moments survive from a start with parallel spins. Sm's 4f moment is left out, since its 4f electrons are held in the core.", "Band gap (LAK): 1.20 eV, direct, at Γ. Spin–orbit coupling, which is left out, may narrow this gap. In our tests on 257 tellurides, pooled over methods from PBE and r²SCAN to hybrids and G₀W₀, it took 0.2 eV off the gap in the median, and up to 0.6."]}, "run_times": {"this_calculation": ["The learned potential PET-OMat, first guess at the structure, which DFT may not use (18 atoms): 9 s on 4 vCPUs (AMD EPYC).", "VASP, LAK single point (18 atoms, 10 k-points, spin-polarised, light settings): 7.5 min on 4 vCPUs (AMD EPYC).", "The learned potential PET-OMat, finite-difference Hessian to precondition DFT's relaxation, 2 runs (18 atoms): 10 to 13 s each on 4 vCPUs (AMD EPYC).", "VASP, LAK relaxation, 2 runs (18 atoms): 7.0 min (40 k-points, 3 steps) and 19 min (10 k-points, 10 steps) on 16 vCPUs (AMD EPYC).", "VASP, LAK single point with band energies (18 atoms, 20 k-points, bands at 30 k-points): 11 min on 16 vCPUs (AMD EPYC).", "Together these used 10 vCPU-hours."]}}